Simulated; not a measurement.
{"formula": "C12H14Br2N2Zn", "space_group": "C2/c", "property": "band gap", "method": {"name": "HSE06, without phonons or spin–orbit coupling, but for the values that name the coupling", "program": "dft", "known_error": "In our tests on crystals of molecules or rare-gas atoms, HSE06's gap was 2 to 4.6 eV narrower than our G₀W₀'s and 3.8 narrower than one measured band gap, though 0.3 above one edge of absorption."}, "notes": ["HSE06's band edges were sought on its k-mesh, at points where the ground state's bands lie at or near their edges, and where its own levels pointed to a narrower gap. So a place that symmetry doesn't fix is usually taken from those bands, and is only rough.", "Coordinates of k are in the reciprocal axes of the conventional cell."], "structure": {"cell": {"a": 24.946, "b": 4.842, "c": 12.014, "beta": 111.37}, "sites": [["N", "8f", 0.0602, 0.1953, 0.2132], ["H", "8f", 0.0442, 0.244, 0.1242], ["H", "8f", 0.0654, 0.376, 0.2599], ["H", "8f", 0.0843, 0.1998, 0.5856], ["H", "8f", 0.1535, 0.2705, 0.4088], ["H", "8f", 0.1748, 0.4676, 0.6425], ["H", "8f", 0.2446, 0.0051, 0.4654], ["H", "8f", 0.2554, 0.3652, 0.832], ["Zn", "4e", 0, 0.9654, 0.25], ["C", "8f", 0.114, 0.0508, 0.244], ["C", "8f", 0.1196, 0.1561, 0.6687], ["C", "8f", 0.1587, 0.109, 0.351], ["C", "8f", 0.1706, 0.305, 0.7009], ["C", "8f", 0.2096, 0.0406, 0.8821], ["C", "8f", 0.2157, 0.2481, 0.8076], ["Br", "8f", 0.0488, 0.3208, 0.919]], "relaxed_in": "r²SCAN+rVV10", "starting_structure": "a measured one from the Crystallography Open Database"}, "values": {"band_gap_eV": 4.93, "gap_type": "indirect", "valence_top_at": "near k = (0.07, 0.47, −0.11)", "conduction_bottom_at": "Γ", "least_direct_gap_eV": 5.11, "least_direct_gap_at": "near k = (0.11, 0.44, −0.28)", "band_gap_with_spin_orbit_eV": 4.93}, "ground_state": {"method": "r²SCAN+rVV10", "program": "dft", "energy_above_hull_meV_per_atom": 133, "band_gap_eV": 4.15, "magnetic_order": "none"}, "notes_on_the_results": {"notes": ["Spin–orbit coupling doesn't change the gap in r²SCAN on this structure, and so is taken not to change HSE06's.", "The remaining notes are on the crystal's structure and ground state.", "Its volume ends 7% smaller than in the measured structure from which it began. The calculation leaves out thermal and zero-point expansion."]}, "run_times": {"this_property": ["HSE06 single point with band energies (62 atoms, 10 k-points, bands at 7 k-points): 38 s on 32 vCPUs (Intel Xeon).", "r²SCAN single point, 2 runs (62 atoms): 4 s (15 k-points) and 20 s (60 k-points) on 16 vCPUs.", "r²SCAN single point with band energies, 3 runs (62 atoms, 15 k-points): from 9 s (bands at 17 k-points) to 40 s (bands at 57 k-points) on 16 vCPUs, summing to 73 s.", "r²SCAN+SOC single point with band energies (62 atoms, 15 k-points, with a search for the band edges over many further k-points): 21 s on 16 vCPUs (AMD EPYC).", "Together these used 52 vCPU-minutes.", "Of these, the runs added for a study of the band edges with spin–orbit coupling (methods run: r²SCAN, r²SCAN+SOC) used 31 vCPU-minutes.", "A calculation may also rest on runs that weren't added for it."]}}